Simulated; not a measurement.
{"formula": "CaMgGe", "space_group": "Pnma", "property": "point defect", "of": {"defect": "As on Ge's site"}, "method": {"name": "r²SCAN supercell at one k-point, searched from several starting structures in PBEsol, corrected for its size, and set against HSE06's band edges", "program": "VASP 6.6.1, with our DFT code for the band edges and the permittivity, and pydefect 0.10.1 for the correction", "known_error": "Twenty donors' levels were 0.15 eV from measured ones on average, but the seven deeper than 0.1 eV were 0.4 off and the worst 1.4; formation energies were 0.5 eV off for Schottky and Frenkel pairs, nearly all in halides, and a like calculation of neutral oxygen vacancies was 0.8 eV off."}, "notes": ["Charges from +1 to −1 were calculated, in a supercell of 48 atoms whose images lie 11.2 Å apart. There, at one mean-value k-point, away from Γ, VASP relaxed eight defect structures with PBEsol, and then, with r²SCAN, the best at each charge that the defect held. A relaxation stops, often at its first step in the second functional, once it is predicted to gain under 4 meV more in the first or 8 meV in the second, and that gain is counted. One that runs out of steps may have up to 50 meV left. The size correction (after Kumagai and Oba) uses a static permittivity of 24 to 28 by axis, from our DFT code's perturbation theory with r²SCAN. That functional gives this crystal a direct gap of only 0.28 eV, so the permittivity is a rough one, from a coarse k-mesh that avoids the points of high symmetry.", "Only the nearest neighbours are listed, so longer bonds may be left out."], "caution": "Some of these results are doubtful; see the notes after them.", "values": {"host_band_gap_eV": 0.29, "stable_charges": [1, 0], "further_charges_may_be_stable": true, "transition_levels": [{"charges": "+1/0", "above_valence_band_eV": 0.28, "below_conduction_band_eV": 0.01, "kind": "shallow donor"}], "formation_energy_with_fermi_level_at_valence_band_top_eV": {"+1": 0.15, "0": 0.43}, "formation_energy_with_fermi_level_in_mid_gap_eV": 0.3, "growth_for_these_energies": {"favours_the_defect": "most", "chemical_potentials_from_elements_at_0_K_eV": {"As": -2.52, "Ge": -1.33}, "in_equilibrium_with": ["elemental Mg", "solid Ca₂MgAs₂ from OQMD"]}}, "structure": {"cell": {"a": 7.5, "b": 4.439, "c": 8.33}, "sites": [["Ca", "4c", 0.0197, 0.25, 0.1805], ["Mg", "4c", 0.1428, 0.25, 0.5634], ["Ge", "4c", 0.2691, 0.25, 0.8856]], "relaxed_in": "r²SCAN", "starting_structure": "a calculated one from the Materials Project"}, "ground_state": {"method": "r²SCAN", "program": "our DFT code", "energy_above_hull_meV_per_atom": 0, "magnetic_order": "none"}, "notes_on_the_results": {"notes": ["Aligned by the mean electrostatic potential, HSE06's valence-band top lies 0.08 eV below r²SCAN's, and its conduction-band bottom 0.02 eV above r²SCAN's, whose gap is 0.19 eV with the supercell's settings. Unless it is said below, a deep level stays put while those edges move, so its depth changes by that edge's shift.", "The level (+1/0) is shallow: no deeper state of its electron was found by a search that began in PBEsol, and a hydrogen-like model with a calculated band mass of 0.6 free-electron masses binds it by roughly 0.012 eV.", "At a charge of +1, it has 4 Mg at 2.78 to 2.88 Å and 5 Ca at 3.10 to 3.25 Å, where Ge had 4 Mg at 2.75 to 2.85 Å and 5 Ca at 3.09 to 3.22 Å.", "At a charge of −1 the extra electrons spread widely from each of the search's usual starting structures that settled in PBEsol, whose conduction band lies too low. So four distorted starting structures were relaxed again at a k-point where that band lies 0.24 eV higher. None gave a settled structure with those electrons localised in the gap. A DX centre isn't ruled out.", "The remaining notes are on the crystal's structure and ground state.", "Learned potentials relaxed some other structures of this formula and put them higher, and DFT didn't calculate them, so one may still be lower.", "In r²SCAN, a gap as narrow as this crystal's is often half the real one, or less."]}, "run_times": {"this_property": ["Our DFT code, r²SCAN single point (12 atoms, 45 k-points): 7 s on 4 vCPUs (AMD EPYC).", "Our DFT code, HSE06 single point with band energies, 2 runs (12 atoms, 54 k-points, bands at 4 k-points): 96 s to 2.0 min each on 16 vCPUs (AMD EPYC).", "Our DFT code, r²SCAN single point with band energies (12 atoms, 72 k-points, bands at 4 k-points): 12 s on 4 vCPUs (AMD EPYC).", "Our DFT code, r²SCAN DFPT permittivity and Born charges with their ground state (12 atoms, 45 k-points): 3.3 min on 16 vCPUs (AMD EPYC).", "Our DFT code, r²SCAN DFPT Γ-point phonons with their ground state (12 atoms, 45 k-points): 9.2 min on 16 vCPUs (AMD EPYC).", "pydefect, finite-size charge corrections, 7 runs: 2 to 3 s each on 4 vCPUs, summing to 15 s.", "Its runs, timed or not, include those on the perfect crystal, and any on an element, but not those behind its hull of competing phases."]}}